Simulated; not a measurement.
{"title": "Selective deposition: binding and first reactions of GaMe₃ [trimethylgallium] on amorphous SiO₂ with 4.1 OH per nm²", "notation": "A star marks what is bound to the surface. Me is methyl.", "series": [{"series": "Selective deposition: GaMe₃ [trimethylgallium] on each surface", "what_changes": "the surface"}, {"series": "Selective deposition: each precursor on amorphous SiO₂ with 4.1 OH per nm²", "what_changes": "the precursor"}], "method": {"slab": "The slab was cut from a glass that the learned potential PET-MAD-S 1.6 quenched from the melt, and that r²SCAN+rVV10 relaxed to zero stress. Its lower part is held, and the cut bonds there are capped with H or OH. That potential chose which silanols to condense, and annealed the top, and r²SCAN+rVV10 then chose among several forms. For this record DFT relaxed all but the 34 held atoms of the slab's 101 (Si₂₉H₁₂O₆₀), in a periodic cell of 12.05 by 12.04 Å at 91° (1.45 nm²) that is 30 Å high.", "dft": "Plane-wave PAW DFT, with a cutoff of 540 eV (around which the plane waves fade out), the Γ point alone, Gaussian smearing of 0.01 eV and a dipole correction. Each gas is one molecule in a box, at the same cutoff. Structures were converged on r²SCAN+rVV10's own forces, to 0.03 eV/Å unless a doubt says otherwise, by our optimiser, in which a learned potential only chooses the next point. Each energy is then a single point with a search for lower electronic states, magnetic ones included. The values in HSE06-D3(BJ), optB88-vdW, rev-vdW-DF2 and ωB97M-V are such single points on r²SCAN+rVV10's structures, and not those methods' own minima or saddles.", "search_for_poses": "Poses of the whole molecule were proposed by the learned potential PET-MAD-S 1.6.0 and another learned potential, from 240 starts and by brief heating. DFT relaxed 6 of the lowest. The bound state is the lowest that stayed whole, of those and of the reactions' own starts, and a lower one may exist.", "search_for_reactions": "The sorts of reaction were chosen by rule, from the molecule's groups and the face's sites. Each was searched with the potential PET-MAD (PET-MAD-S 1.6, learned from r²SCAN without spin), with D3(BJ) added, from many docked starts at a few sites of each kind and from the lowest poses, by climbing from half-made bonds and by driving them. A second search with a learned potential proposed further paths. DFT followed the likeliest paths of the likeliest sorts, going by their tops and by how firmly their products are held. A product is its own path's, and a lower one may lie at another site. A saddle has a negative curvature in DFT, and was followed down on both sides. No barrier was searched for between the gas, the bound state and a path's own start. A lower path, or another reaction altogether, may exist.", "warnings": "The optimiser's points go through the program's interface for dynamics, which can warn of a trajectory's energy whenever the search jumps to an unrelated structure. A real change of electronic state at a given structure shows against its single point, and is then listed as a doubt.", "states": "All of these are r²SCAN+rVV10's, unless a key names another method. An atom's number is its place in the cell, and a bonded neighbour is any atom within about 1.3 times the sum of the covalent radii, which at a saddle can be a mere contact. Energies count from the surface before the step, with any arriving gas far away. An imaginary wavenumber is from DFT's curvature along a direction that the optimiser's model gave, so its size is a lower limit. A slab's gap and edges are those of the whole thin slab at its k-points, surface states and underside included, so they aren't the material's own. Where a molecule has no bound empty level, its LUMO is a state of its box. The dipole is the whole cell's, and is positive where its positive end is on top. Lists of vibrations hold the other atoms still, and so can give a smaller imaginary one. Positions are those of the molecule and the atoms that hold it, with the vacuum along +z."}, "known_errors": ["This method's transition states missed our check against measurements: r²SCAN+rVV10 put 18 of 19, mostly of small molecules on silicon and metals, lower against the gas than experiments do, and was off by 0.38 eV on average (76% of their mean size, or 3.7 decades in a rate at 250 °C), and rev-vdW-DF2 by 0.30 eV (59%). A second check judged r²SCAN+rVV10's mean errors by pass marks that we fixed beforehand. Its measurements are mostly of small molecules, and its desorptions mostly of weakly bound ones, near 200 K. The 55 free-energy barriers to desorption from metals were 22% off, mostly too high, which passes, but is no better than guessing one value for all (rev-vdW-DF2 was 30% off, mostly too low, and misses). Without Au and Ag r²SCAN+rVV10's error is 32%, which would miss. The 31 on bare oxides and graphite were 18% off, which passes (rev-vdW-DF2 was 29% off, and misses). The 20 prefactors of desorption were 1.5 decades off, mostly too high, which only just passes, but is no better than guessing one value for all. The 16 free-energy barriers to a first reaction on metals were 26% off, mostly too low, which misses (rev-vdW-DF2 was 26% off, mostly too low, and misses). The 14 free-energy barriers to a layer's decomposition on metals were 51% off, mostly too high, which misses, and is no better than guessing one value for all (rev-vdW-DF2 was 50% off, and misses). The worst was four times too high, in a perfect layer that left its fragments no free site, and 3 more layers gave no value. The 10 chances that a precursor reacts at a collision were 4.2 decades off, too high in 8, which misses, and is no better than guessing one value for all (rev-vdW-DF2 was 4.0 decades off, too high in 8, and misses). About half of those references are our estimates from the dose that saturates a face, whereas the calculation is for its best site. The 12 chances that H₂ or CH₄ reacts at a collision with a metal were 1.6 decades off, too high in 12, which passes (rev-vdW-DF2 was 1.0 decades off, too high in 10, and passes). The 43 full layers' densities were 27% off, which misses. On metals the outcome was right for 42 of 43 molecules that react on heating, and 18 of 27 that leave whole, which misses. Another 5 of its slowest cases hadn't ended. No rate was checked for a precursor of Mo, Ru or Hf, on a native oxide, or for any precursor on a layer.", "In r²SCAN+rVV10, 39 bound states moved by 0.02 eV on average (1% of the binding), and by 0.2 eV at most. The tops of 34 fastest reactions moved by 0.11 eV (11% of the barrier): four were lower by 0.1 to 0.5 eV, and three were higher, the worst by 0.8 and 1.2 eV. Once a slower reaction's top fell by 0.5 eV, which made it the fastest. Both searches share their potentials and their rules for sites, so they can miss the same path.", "Outside the rates, energies are electronic ones, extrapolated to no smearing, with no zero-point, thermal or entropy terms and no spin–orbit coupling. They hold for this slab and coverage, and the slab's size wasn't varied for this case.", "The face is one ideal slab, without steps, defects or impurities other than any that its description names, and it carries one such molecule in each cell.", "These are calculated steps on ideal slabs, and no forecast of whether or where a film grows, even where the methods agree. A rule that we built on such steps called 22 of 50 published cases of selective deposition rightly (44%), where always saying “no selectivity” gets 25.", "The SiO₂ slab isn't in its lowest form. The values here count from the slab as it was prepared, unless they say otherwise."], "doubts": ["This is one patch of 1.5 nm² of one glass, whose sites differ from each other and from other patches'. It has strained small rings, and hollows about 5 Å deep."], "binding": {"value": {"quantity": "adsorption energy, which is negative where it binds. With its sign turned it's the barrier to desorption, if none lies in the way of adsorption", "eV": {"r²SCAN+rVV10": -0.8, "HSE06-D3(BJ)": -0.73, "optB88-vdW": -0.76, "rev-vdW-DF2": -0.57, "ωB97M-V": -0.8}, "agreement": "The slab's 5 methods with dispersion agree on the sign, and span 0.23 eV, or 29% of r²SCAN+rVV10's value."}, "relaxed_poses_above_the_lowest_in_r²SCAN+rVV10_eV": "0.00, 0.00, 0.00, 0.06, 0.06, 0.06. These are the relaxations' own energies, before any search for a lower magnetic state.", "held_by": "1 bond between its Ga and the face's O", "shortest_distances_Å": {"its Ga to the face's O": 2.28}, "states": {"the surface alone": {"bonded_neighbours_Å": {"Si69": "O77 1.60, O76 1.61, O90 1.63, O58 1.66", "O90": "H91 0.96, Si69 1.63"}, "bader_charges_e": {"Si69": 3.34, "O90": -1.44}, "gap_eV": {"r²SCAN+rVV10": 6.22, "HSE06-D3(BJ)": 7.34}, "band_edges_from_the_vacuum_eV": {"r²SCAN+rVV10": {"highest_filled": -8.15, "lowest_empty": -1.93}, "HSE06-D3(BJ)": {"highest_filled": -9.09, "lowest_empty": -1.75}}, "dipole_e_Å": -0.49}, "the free molecule": {"bonded_neighbours_Å": {"Ga102": "C103 1.96, C107 1.96, C111 1.96"}, "bader_charges_e": {"Ga102": 1.31}, "homo_lumo_gap_eV": {"r²SCAN+rVV10": 5.43, "HSE06-D3(BJ)": 6.16}}, "the bound molecule": {"bonded_neighbours_Å": {"Si69": "O77 1.59, O76 1.60, O90 1.65, O58 1.65", "O90": "H91 0.97, Si69 1.65, Ga102 2.28", "Ga102": "C107 1.96, C111 1.98, C103 1.98, O90 2.28"}, "bader_charges_e": {"Si69": 3.34, "O90": -1.45, "Ga102": 1.38, "sum over the atoms from the gas": 0.02}, "gap_eV": {"r²SCAN+rVV10": 4.55, "HSE06-D3(BJ)": 5.32}, "dipole_e_Å": -0.36}}, "vibrations": {"method": "r²SCAN+rVV10, harmonic, with imaginary wavenumbers written as negative", "moving_atoms": "C3H10GaO", "zero_point_energy_less_the_reactants_eV": 0.08, "wavenumbers_per_cm": [3744, 3126, 3113, 3099, 3097, 3094, 3087, 3017, 3000, 3000, 1472, 1467, 1458, 1456, 1455, 1448, 1226, 1186, 1170, 979, 841, 800, 761, 709, 703, 674, 646, 576, 565, 530, 347, 307, 255, 228, 191, 173, 148, 132, 129, 116, 97, 78, 64, 58, 39]}, "positions_Å": "O58 5.86 11.34 12.74; Si69 5.90 11.40 14.38; O76 4.54 10.76 14.94; O77 5.99 12.90 14.90; O90 7.12 10.46 14.97; H91 7.96 10.45 14.49; Ga102 7.34 10.16 17.22; C103 9.17 10.88 17.39; H104 9.81 10.55 16.57; H105 9.63 10.53 18.32; H106 9.13 11.97 17.43; C107 5.84 11.23 17.90; H108 5.91 11.23 18.99; H109 4.87 10.82 17.62; H110 5.89 12.27 17.57; C111 7.17 8.20 17.06; H112 8.12 7.81 16.70; H113 6.92 7.72 18.01; H114 6.36 8.00 16.34"}, "reactions": [{"sort": "exchange of its Me with the face's O–H", "equation": "O–H* + GaMe₃ → O–GaMe₂* + CH₄", "reacting_bonds": {"where_the_path's_search_began": "at an OH bonded to one Si, with that group's own hydrogen, from a start that also touches an OH bonded to one Si", "bonds_to_form": ["H97–C103", "Ga102–O96"], "bonds_to_break": ["O96–H97", "Ga102–C103"], "pairs_that_the_search_drew_together": ["Ga102–O94"]}, "outcome": "One saddle was found on the path.", "values": [{"quantity": "barrier, from the bound molecule to the highest saddle", "eV": {"r²SCAN+rVV10": 0.38, "HSE06-D3(BJ)": 0.36, "optB88-vdW": 0.28, "rev-vdW-DF2": 0.25, "ωB97M-V": 0.58}, "agreement": "The slab's 5 methods with dispersion span 0.33 eV, or 87% of r²SCAN+rVV10's value."}, {"quantity": "energy of the highest saddle, from the reactants apart", "eV": {"r²SCAN+rVV10": -0.43, "HSE06-D3(BJ)": -0.37, "optB88-vdW": -0.48, "rev-vdW-DF2": -0.33, "ωB97M-V": -0.22}, "agreement": "The slab's 5 methods with dispersion agree on the sign, and span 0.26 eV, or 60% of r²SCAN+rVV10's value."}, {"quantity": "reaction energy with all the products on the surface, from the reactants apart", "eV": {"r²SCAN+rVV10": -1.79, "HSE06-D3(BJ)": -1.73, "optB88-vdW": -1.84, "rev-vdW-DF2": -1.67, "ωB97M-V": -1.73}, "agreement": "The slab's 5 methods with dispersion agree on the sign, and span 0.17 eV, or 9% of r²SCAN+rVV10's value."}, {"quantity": "reaction energy with the by-product in the gas, from the reactants apart", "eV": {"r²SCAN+rVV10": -1.68, "HSE06-D3(BJ)": -1.64, "optB88-vdW": -1.73, "rev-vdW-DF2": -1.6, "ωB97M-V": -1.62}, "agreement": "The slab's 5 methods with dispersion agree on the sign, and span 0.13 eV, or 8% of r²SCAN+rVV10's value."}, {"quantity": "desorption energy of the by-product, which includes the surface's relaxation afterwards, with no barrier searched for", "eV": {"r²SCAN+rVV10": 0.11, "HSE06-D3(BJ)": 0.09, "optB88-vdW": 0.11, "rev-vdW-DF2": 0.07, "ωB97M-V": 0.11}, "agreement": "The slab's 5 methods with dispersion agree on the sign, and span 0.04 eV, or 36% of r²SCAN+rVV10's value."}], "notes": ["Where two minima follow each other on the path, the saddle between them wasn't located. They can differ in conformation or in bonding."], "states": [{"state": "the path's start", "is": "a minimum", "energy_eV": -0.7, "lengths_Å": {"H97–C103": 1.94, "Ga102–O96": 3.27, "O96–H97": 0.98, "Ga102–C103": 2.01, "Ga102–O94": 2.28}, "bonded_neighbours_Å": {"O94": "H95 0.99, Si72 1.63, Ga102 2.28", "O96": "H97 0.98, Si72 1.63", "H97": "O96 0.98", "Ga102": "C111 1.96, C107 1.97, C103 2.01, O94 2.28", "C103": "H105 1.09, H104 1.09, H106 1.10, Ga102 2.01"}, "bader_charges_e": {"O94": -1.5, "O96": -1.47, "H97": 0.63, "Ga102": 1.37, "C103": -0.47, "sum over the atoms from the gas": 0.02}, "gap_eV": {"r²SCAN+rVV10": 4.43, "HSE06-D3(BJ)": 5.22}, "dipole_e_Å": -0.56}, {"state": "the saddle", "is": "a saddle", "energy_eV": -0.43, "lengths_Å": {"H97–C103": 1.41, "Ga102–O96": 3.04, "O96–H97": 1.23, "Ga102–C103": 2.15, "Ga102–O94": 2.1}, "angles_deg": {"O96–H97–C103": 166, "Ga102–C103–H97": 72, "H97–O96–Ga102": 36, "C103–Ga102–O96": 58}, "imaginary_wavenumber_per_cm": 1001, "bonded_neighbours_Å": {"O94": "H95 0.98, Si72 1.66, Ga102 2.10", "O96": "H97 1.23, Si72 1.59", "H97": "O96 1.23", "Ga102": "C111 1.95, C107 1.95, C103 2.15, O94 2.10", "C103": "H105 1.09, H106 1.09, H104 1.10, Ga102 2.15"}, "bader_charges_e": {"O94": -1.48, "O96": -1.51, "H97": 0.48, "Ga102": 1.42, "C103": -0.49}, "gap_eV": {"r²SCAN+rVV10": 5.07, "HSE06-D3(BJ)": 5.86}, "dipole_e_Å": -0.38}, {"state": "intermediate 1", "is": "a minimum", "energy_eV": -1.21, "lengths_Å": {"H97–C103": 1.1, "Ga102–O96": 3.49, "O96–H97": 2.41, "Ga102–C103": 2.91, "Ga102–O94": 1.99}, "bonded_neighbours_Å": {"O94": "H95 0.98, Si72 1.71, Ga102 1.99", "O96": "Si72 1.55", "H97": "C103 1.10", "Ga102": "C107 1.92, C111 1.92, O94 1.99", "C103": "H105 1.09, H106 1.09, H104 1.09, H97 1.10"}, "bader_charges_e": {"O94": -1.45, "O96": -1.58, "H97": 0.01, "Ga102": 1.42, "C103": -0.03}, "gap_eV": {"r²SCAN+rVV10": 5.47, "HSE06-D3(BJ)": 6.57}, "dipole_e_Å": -0.29}, {"state": "the path's end", "is": "a minimum", "energy_eV": -1.79, "lengths_Å": {"H97–C103": 1.09, "Ga102–O96": 1.98, "O96–H97": 2.95, "Ga102–C103": 3.43, "Ga102–O94": 2.2}, "bonded_neighbours_Å": {"O94": "H95 0.98, Si72 1.65, Ga102 2.20", "O96": "Si72 1.60, Ga102 1.98", "H97": "C103 1.09", "Ga102": "C107 1.93, C111 1.94, O96 1.98, O94 2.20", "C103": "H106 1.09, H105 1.09, H104 1.09, H97 1.09"}, "bader_charges_e": {"O94": -1.49, "O96": -1.54, "H97": -0.01, "Ga102": 1.49, "C103": 0.01}, "gap_eV": {"r²SCAN+rVV10": 5.3, "HSE06-D3(BJ)": 6.1}, "dipole_e_Å": -0.29}, {"state": "the surface after the step", "is": "a minimum", "lengths_Å": {"Ga102–O96": 1.97, "Ga102–O94": 2.18}, "bonded_neighbours_Å": {"O94": "H95 0.98, Si72 1.65, Ga102 2.18", "O96": "Si72 1.60, Ga102 1.97", "Ga102": "C107 1.93, C111 1.94, O96 1.97, O94 2.18"}, "bader_charges_e": {"O94": -1.49, "O96": -1.54, "Ga102": 1.49}, "gap_eV": {"r²SCAN+rVV10": 5.29, "HSE06-D3(BJ)": 6.09}, "band_edges_from_the_vacuum_eV": {"r²SCAN+rVV10": {"highest_filled": -7.01, "lowest_empty": -1.73}, "HSE06-D3(BJ)": {"highest_filled": -7.61, "lowest_empty": -1.52}}, "dipole_e_Å": -0.33}, {"state": "the leaving gas", "is": "a molecule of CH₄", "lengths_Å": {"H97–C103": 1.09}, "bonded_neighbours_Å": {"H97": "C103 1.09", "C103": "H97 1.09, H104 1.09, H105 1.09, H106 1.09"}, "bader_charges_e": {"H97": -0.01, "C103": 0.02}, "homo_lumo_gap_eV": {"r²SCAN+rVV10": 9.73, "HSE06-D3(BJ)": 10.18}}], "vibrations_at_its_top": {"method": "r²SCAN+rVV10, harmonic, with imaginary wavenumbers written as negative", "moving_atoms": "C3H11GaO2", "zero_point_energy_less_the_reactants_eV": -0.05, "wavenumbers_per_cm": [3344, 3140, 3124, 3118, 3108, 3105, 3055, 3031, 3024, 2992, 1570, 1463, 1453, 1448, 1447, 1445, 1377, 1272, 1237, 1233, 1222, 1136, 849, 827, 779, 762, 721, 715, 681, 654, 611, 603, 548, 498, 424, 398, 298, 263, 240, 179, 173, 167, 150, 117, 112, 103, 79, 52, 27, 24, -969]}, "positions_Å": {"the saddle": "Si72 8.25 6.51 14.72; O94 7.13 7.59 15.31; H95 7.10 8.55 15.10; O96 8.19 5.32 15.78; H97 7.38 5.56 16.68; Ga102 5.56 6.72 16.40; C103 6.68 5.66 17.90; H104 5.68 5.47 18.30; H105 7.16 6.41 18.54; H106 7.17 4.70 18.06; C107 4.81 5.52 15.06; H108 4.40 6.09 14.22; H109 3.99 4.94 15.49; H110 5.55 4.82 14.68; C111 4.86 8.24 17.38; H112 4.19 7.90 18.17; H113 5.67 8.80 17.85; H114 4.30 8.92 16.74", "the surface after the step": "Si72 8.24 6.52 14.71; O94 7.14 7.58 15.32; H95 7.09 8.55 15.15; O96 8.10 5.37 15.81; Ga102 6.77 6.22 16.99; C107 5.04 5.47 16.58; H108 4.87 5.52 15.50; H109 4.23 5.99 17.09; H110 5.02 4.42 16.88; C111 7.70 7.00 18.50; H112 7.80 6.27 19.30; H113 8.70 7.32 18.20; H114 7.16 7.86 18.89"}}], "rates": {"about": "Rates are by transition-state theory, from each named method's energies on r²SCAN+rVV10's structures, with a value for each temperature. The spread is the range of the methods' logarithms. rev-vdW-DF2 and optB88-vdW are close kin, so their agreement shows little. Gases are ideal, with their translation, rigid rotation, symmetry number and spin. Calculated vibrations are r²SCAN+rVV10's harmonic ones, of the whole molecule and of the surface's light atoms that it engages. A small imaginary one counts as real, and any under 50 cm⁻¹ is raised to that. Every site is taken to cover 0.2 nm², to match the calculated one, to ignore its neighbours and to trap each molecule that strikes it while it's empty. Desorption follows from that by detailed balance. “At once” marks a constant over kT/h, about 10¹³ s⁻¹, where this theory fails and no spread is given. A reaction's rate is how fast an unreacted site is converted for good, if that were its only reaction. A product can fall back until its by-product leaves, or until a further step uses it up, which is assumed to take a second. Only the time that a site spends unreacted is counted, so a rate can exceed that step's. The rate includes the wait for a molecule, so it can't exceed the collisions, and methods that all reach that limit may still differ on the barrier. Tunnelling, other conformers and a weakly bound molecule's free gliding are left out, so the spread isn't the whole error. These are single steps on an ideal face, and not rates of growth.", "celsius": [150, 250, 350, 450], "gas_pressure_Pa": 10, "log10_collisions_with_a_site_per_second": [4.4, 4.3, 4.3, 4.3], "the_whole_molecule": {"vibrations": "calculated", "entropy_of_adsorption_J_per_mol_K_at_250_C_and_1_bar": -187, "desorption": {"log10_prefactor_per_second_at_250_C": 17.9, "arrhenius_activation_energy_eV_at_250_C": {"r²SCAN+rVV10": 0.68, "optB88-vdW": 0.64, "HSE06-D3(BJ)": 0.61, "ωB97M-V": 0.68}, "log10_rate_constant_per_second": {"r²SCAN+rVV10": [9.7, 11.3, 12.3, 13.1], "rev-vdW-DF2": [12.5, "at once", "at once", "at once"], "optB88-vdW": [10.2, 11.7, 12.7, "at once"], "HSE06-D3(BJ)": [10.6, 12.0, 12.9, "at once"], "ωB97M-V": [9.8, 11.4, 12.4, 13.1], "spread": [2.8, null, null, null]}}, "log10_share_of_sites_taken_if_it_did_not_react": {"r²SCAN+rVV10": [-5.4, -7.0, -8.1, -8.8], "rev-vdW-DF2": [-8.1, -9.2, -9.9, -10.4], "optB88-vdW": [-5.9, -7.4, -8.4, -9.1], "HSE06-D3(BJ)": [-6.2, -7.6, -8.6, -9.3], "ωB97M-V": [-5.4, -7.0, -8.1, -8.8], "spread": [2.7, 2.2, 1.8, 1.6]}}, "reactions": [{"equation": "O–H* + GaMe₃ → O–GaMe₂* + CH₄", "vibrations": "calculated", "over_its_transition_state_from_the_bound_molecule": {"log10_prefactor_per_second_at_250_C": 12.7, "arrhenius_activation_energy_eV_at_250_C": {"r²SCAN+rVV10": 0.26, "rev-vdW-DF2": 0.13, "optB88-vdW": 0.16, "HSE06-D3(BJ)": 0.24, "ωB97M-V": 0.46}, "log10_rate_constant_per_second": {"r²SCAN+rVV10": [9.6, 10.2, 10.6, 10.9], "rev-vdW-DF2": [11.2, 11.5, 11.7, 11.8], "optB88-vdW": [10.7, 11.1, 11.4, 11.5], "HSE06-D3(BJ)": [9.8, 10.4, 10.7, 11.0], "ωB97M-V": [7.2, 8.2, 8.9, 9.5], "spread": [4.0, 3.3, 2.8, 2.3]}}, "log10_reverse_rate_constant_per_second": {"r²SCAN+rVV10": [-4.4, -1.6, 0.3, 1.7], "rev-vdW-DF2": [-4.2, -1.4, 0.5, 1.8], "optB88-vdW": [-4.4, -1.6, 0.3, 1.7], "HSE06-D3(BJ)": [-4.2, -1.5, 0.4, 1.8], "ωB97M-V": [-6.2, -3.0, -0.9, 0.7], "spread": [2.0, 1.6, 1.4, 1.1]}, "desorption_of_its_by_product": "at once", "log10_chance_that_a_colliding_molecule_reacts_before_it_leaves": {"r²SCAN+rVV10": [-0.4, -1.1, -1.8, -2.2], "rev-vdW-DF2": [-1.4, -2.1, -2.6, -2.9], "optB88-vdW": [-0.1, -0.7, -1.3, -1.8], "HSE06-D3(BJ)": [-0.8, -1.6, -2.2, -2.6], "ωB97M-V": [-2.6, -3.1, -3.4, -3.6], "spread": [2.5, 2.4, 2.1, 1.8]}, "log10_rate_per_site_per_second": {"r²SCAN+rVV10": [4.0, 3.2, 2.5, 2.1], "rev-vdW-DF2": [3.0, 2.2, 1.7, 1.4], "optB88-vdW": [4.3, 3.6, 2.9, 2.4], "HSE06-D3(BJ)": [3.6, 2.7, 2.1, 1.7], "ωB97M-V": [1.7, 1.2, 0.8, 0.6], "spread": [2.6, 2.4, 2.1, 1.8]}}]}, "run_times": ["placing of the adsorbate's starts, by geometry alone: 4 s on 4 vCPUs (Intel Xeon).", "relaxations with a learned potential, and not DFT, 2 runs (114 atoms): 1 to 39 s each on one shared H100.", "anneals by molecular dynamics, and relaxations with a learned potential, and not DFT, 2 runs (109 to 114 atoms): 25 to 60 s each on one shared H100.", "search for poses with the learned potential PET-MAD-S 1.6.0 and D3 (114 atoms): 1,374 s on 16 vCPUs (AMD EPYC).", "r²SCAN+rVV10 relaxation, with the learned potential PET-MAD choosing the steps, 11 runs (101 to 114 atoms): 36 to 114 s each on 16 vCPUs (AMD EPYC, Intel Xeon).", "r²SCAN+rVV10 single point, with a search for lower electronic states, 10 runs (101 to 114 atoms): 43 to 183 s each on 16 vCPUs (AMD EPYC, Intel Xeon).", "r²SCAN+rVV10 relaxation of a molecule in the DFT code, with the learned potential PET-MAD choosing the steps, 2 runs (5 to 13 atoms): 20 to 41 s each on 8 vCPUs (AMD EPYC).", "r²SCAN+rVV10 single point of a molecule in the DFT code, with a search for lower electronic states, 2 runs (5 to 13 atoms): 18 to 31 s each on 8 vCPUs (AMD EPYC).", "search for the step's paths with the learned potential PET-MAD and D3(BJ) (114 atoms): 4,795 s on 16 vCPUs (AMD EPYC).", "first guesses at the step's saddles with the learned potential PET-MAD and D3(BJ) (114 atoms): 506 s on 16 vCPUs (AMD EPYC).", "searches for saddles and their ends with a learned potential, and not DFT, 3 runs (114 atoms): 24 to 80 s each on one shared H100.", "turning groups about their bonds, with no energies: 4 s on 4 vCPUs (AMD EPYC).", "checks of the proposed structures with the learned potential PET-MAD and D3(BJ) (114 atoms): 355 s on 8 vCPUs (AMD EPYC).", "r²SCAN+rVV10 search for saddles and their ends in the DFT code, with the learned potential PET-MAD choosing the steps (114 atoms): 3,556 s on 32 vCPUs (Intel Xeon).", "rev-vdW-DF2 single point of a molecule in the DFT code, with a search for lower electronic states, 2 runs (5 to 13 atoms): 15 to 21 s each on 8 vCPUs (AMD EPYC).", "optB88-vdW single point of a molecule in the DFT code, with a search for lower electronic states, 2 runs (5 to 13 atoms): 14 to 27 s each on 8 vCPUs (AMD EPYC).", "HSE06-D3(BJ) single point of a molecule in the DFT code, with a search for lower electronic states, 2 runs (5 to 13 atoms): 14 to 28 s each on 8 vCPUs (AMD EPYC).", "ωB97M-V single point of a molecule in the DFT code, with a search for lower electronic states, 2 runs (5 to 13 atoms): 41 to 65 s each on 8 vCPUs (AMD EPYC).", "rev-vdW-DF2 single point, with a search for lower electronic states, 2 runs (101 to 114 atoms): 30 to 116 s each on 16 vCPUs (AMD EPYC, Intel Xeon).", "optB88-vdW single point, with a search for lower electronic states, 2 runs (101 to 114 atoms): 28 to 92 s each on 16 vCPUs (AMD EPYC).", "HSE06-D3(BJ) single point, with a search for lower electronic states (101 atoms): 16 s on one H200.", "ωB97M-V single point, with a search for lower electronic states (101 atoms): 32 s on one H200.", "rev-vdW-DF2 single points on 5 structures in the DFT code, with a search for lower electronic states (114 atoms): 540 s on 16 vCPUs (Intel Xeon).", "optB88-vdW single points on 5 structures in the DFT code, with a search for lower electronic states (114 atoms): 318 s on 16 vCPUs (Intel Xeon).", "HSE06-D3(BJ) single points on 5 structures in the DFT code, with a search for lower electronic states (114 atoms): 1,031 s on 16 vCPUs (AMD EPYC).", "ωB97M-V single points on 5 structures in the DFT code, with a search for lower electronic states (114 atoms): 8,195 s on 16 vCPUs (Intel Xeon).", "r²SCAN+rVV10 force constants by finite differences in the DFT code, 10 runs (101 to 114 atoms): 103 to 2,389 s each on 16 vCPUs (AMD EPYC, Intel Xeon).", "r²SCAN+rVV10 force constants by finite differences in the DFT code, 2 runs (5 to 13 atoms): 188 to 1,947 s each on 8 vCPUs (Intel Xeon).", "HSE06-D3(BJ) single point, with a search for lower electronic states (114 atoms): 555 s on 16 vCPUs (Intel Xeon).", "ωB97M-V single point, with a search for lower electronic states (114 atoms): 1,902 s on 16 vCPUs (Intel Xeon)."]}